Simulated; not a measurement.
{"formula": "LaNbO3(TeO3)", "space_group": "P-1", "property": "band gap under pressure", "method": {"name": "r²SCAN, from cells of slightly less and more volume with the shape and atoms relaxed, at 0 K", "program": "dft", "known_error": "In our tests of r²SCAN on nine mostly stiff crystals without moments, the gap's dE/d ln V was on average 1.0 eV from the measured one and its dE/dP 7 meV per GPa, though a soft crystal's error per GPa can be many times that."}, "notes": ["The slopes leave out spin–orbit coupling, which can change them.", "The remaining notes are on the crystal's structure and ground state.", "In a wide-gap oxide of Ti, V, Nb, Ta, Mo or W, the gap in r²SCAN is typically 0 to 15% below the measured edge of absorption, by our tests."], "values": {"gap_slope_with_pressure_meV_per_GPa": -36.9, "gap_slope_with_log_volume_eV": 3.2, "least_direct_gap_slope_with_log_volume_eV": 3.37, "hydrostatic_bulk_modulus_GPa": 86.6}, "structure": {"cell": {"a": 6.81, "b": 7.438, "c": 10.794, "alpha": 79.72, "beta": 76.99, "gamma": 89.75}, "sites": [["La", "2i", 0.1713, 0.2158, 0.1546], ["La", "2i", 0.2608, 0.3601, 0.495], ["Nb", "2i", 0.315, 0.0445, 0.8027], ["Nb", "2i", 0.3261, 0.5402, 0.8003], ["Te", "2i", 0.1696, 0.7012, 0.2003], ["Te", "2i", 0.236, 0.87, 0.4977], ["O", "2i", 0.0004, 0.101, 0.7874], ["O", "2i", 0.0072, 0.4804, 0.8195], ["O", "2i", 0.0319, 0.1787, 0.4043], ["O", "2i", 0.1058, 0.6269, 0.3837], ["O", "2i", 0.2131, 0.7848, 0.8179], ["O", "2i", 0.2493, 0.0663, 0.969], ["O", "2i", 0.3177, 0.4459, 0.9643], ["O", "2i", 0.3185, 0.0419, 0.5895], ["O", "2i", 0.3486, 0.6509, 0.5731], ["O", "2i", 0.3564, 0.3149, 0.7193], ["O", "2i", 0.3956, 0.3897, 0.2583], ["O", "2i", 0.4156, 1.0019, 0.2193]], "relaxed_in": "r²SCAN", "starting_structure": "a measured one from the Crystallography Open Database"}, "ground_state": {"method": "r²SCAN", "program": "dft", "energy_above_hull_meV_per_atom": 0, "band_gap_eV": 3.87, "band_gap_with_spin_orbit_eV": 3.85, "magnetic_order": "none"}, "notes_on_the_results": {"notes": ["With 2% less and more volume (steps of 0.02 in ln V), and the shape and atoms relaxed, the pressure changes by +1.79 and −1.67 GPa, which is a bulk modulus of 86.6 GPa. Each 1% of volume changes a by 0.37%, b by 0.16% and c by 0.42%, and the angles too.", "The r²SCAN gap changes by −66 meV when squeezed and by +62 meV when stretched, so dE/d ln V is 3.20 eV and dE/dP is −36.9 meV per GPa.", "The least direct gap changes by −68 meV when squeezed and by +66 meV when stretched, so its dE/d ln V is 3.37 eV and its dE/dP is −38.9 meV per GPa."]}, "run_times": {"this_property": ["r²SCAN relaxation in a fixed cell, 11 runs (36 atoms, 84 k-points): from 58 s (5 steps) to 3.1 min (8 steps) on 16 vCPUs (AMD EPYC), summing to 20 min.", "r²SCAN single point with band energies, 3 runs (36 atoms, 24 k-points): from 16 s (bands at 43 k-points) to 30 s (bands at 63 k-points) on 16 vCPUs (AMD EPYC), summing to 70 s.", "Together these used 5.7 vCPU-hours."]}}